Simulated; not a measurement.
{"formula": "CsGeBr3", "space_group": "R3m", "property": "relaxed structure and ground state", "method": {"name": "HSEsol", "program": "dft", "in_general": "The crystal is relaxed with density functional theory in a plane-wave PAW code, using HSEsol, a hybrid of PBEsol with a quarter of exact exchange at short range, with spin. DFT starts from a learned potential's guess (PET-MAD or PET-OMat) where that lies near the starting structure, and from the starting structure too where the guess goes far. A few collinear magnetic orders are tried wherever a moment survives, and the relaxation keeps the starting symmetry unless such an order lowers it. All this is at 0 K, for perfectly ordered crystals, without zero-point energy, spin–orbit coupling, a Hubbard U or long-range dispersion forces. Here r²SCAN relaxes each crystal first and searches its magnetic orders. HSEsol then relaxes it again on a coarser k-mesh, and its energy is corrected to the usual mesh by the change that r²SCAN shows between the two. In HSE06, where we tested it, that leaves an error of about 2 meV per atom in an insulator, and up to 20 in a metal. Where both functionals give a crystal no moments and a gap of over 0.15 eV, and r²SCAN shows that the coarser mesh displaces its structure, that is corrected in the same way.", "caveats": ["HSEsol keeps HSE06's screening length, which HSE06's authors chose partly by its agreement with 13 solids' measured band gaps, and this crystal may have been among them."]}, "structure": {"cell": {"a": 7.827, "c": 9.815}, "sites": [["Cs", "3a", 0, 0, 0], ["Ge", "3a", 0, 0, 0.479], ["Br", "9b", 0.1589, 0.8411, 0.3433]], "relaxed_in": "HSEsol", "starting_structure": "a calculated one from the Materials Project", "before_relaxation": {"space_group": "R3m", "cell": {"a": 7.939, "c": 10.005}, "sites": [["Cs", "3a", 0, 0, 0], ["Ge", "3a", 0, 0, 0.4758], ["Br", "9b", 0.1589, 0.8411, 0.3452]]}}, "values": {"volume_Å3_per_atom": 34.71, "density_g_per_cm3": 4.26, "formation_energy_eV_per_atom": -1.196, "band_gap_eV": 1.56, "least_direct_gap_eV": 1.56, "magnetic_order": "none"}, "notes_on_the_results": {"notes": ["Relaxed CsGeBr₃: space group R3m, 5 atoms in the primitive cell, 34.71 Å³ per atom, 4.26 g/cm³", "Neighbours: Cs has 12 Br (6 at 3.92, 3 at 3.96 and 3 at 4.00 Å) [CsBr₁₂ cuboctahedron]. Ge has 6 Br (3 at 2.53 and 3 at 3.06 Å) [GeBr₃ trigonal pyramid]. Br has 2 Ge at 2.53 and 3.06 Å (172° apart) and 4 Cs (2 at 3.92, 1 at 3.96 and 1 at 4.00 Å).", "Formation energy: −1.196 eV per atom, from bcc Cs (space group Im-3m), Ge (space group Fd-3m) and solid Br₂ (space group Cmce).", "Magnetism: no moments.", "r²SCAN had relaxed the crystal to 36.71 Å³ per atom.", "Band gap (HSEsol): 1.56 eV, direct, at the zone-boundary point k = (0, 0, 1.5). On this structure r²SCAN's gap is 1.32 eV, and direct. Here k is in the reciprocal axes of the conventional cell."]}, "run_times": {"this_calculation": ["r²SCAN single point, 5 runs (5 atoms): from 4 s (32 k-points) to 7 s (256 k-points) on 4 vCPUs (AMD EPYC), summing to 27 s.", "r²SCAN relaxation, 4 runs (5 atoms): from 7 s (54 k-points, 7 steps) to 18 s (256 k-points, 9 steps) on 4 vCPUs (AMD EPYC), summing to 49 s.", "HSEsol relaxation (5 atoms, 32 k-points, 8 steps): 2.5 min on 16 vCPUs (Intel Xeon).", "HSEsol single point (5 atoms, 32 k-points): 17 s on 16 vCPUs (AMD EPYC).", "r²SCAN single point with band energies, 2 runs (5 atoms, 54 k-points): 5 s (bands at 17 k-points) and 8 s (bands at 69 k-points) on 4 vCPUs (AMD EPYC).", "HSEsol single point with band energies (5 atoms, 108 k-points, bands at 1 k-point): 20 s on 16 vCPUs (AMD EPYC).", "Together these used 56 vCPU-minutes."]}}